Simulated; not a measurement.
{"property": "adsorption energy", "adsorbate": "CH3", "adsorbate_name": "methyl radical", "adsorbate_formula": "CH3", "surface": "bare α-Al₂O₃(0001)", "series": ["Adsorption of CHx on bare α-Al₂O₃(0001), changing the number of H", "Adsorption of the radicals CH3, NH2, OH and F on bare α-Al₂O₃(0001), changing the element", "Adsorption of CH3 on bare oxides, changing the oxide", "Adsorption of CH3 on α-Al₂O₃(0001), changing how the surface is ended"], "definition": "The energy of the slab with one adsorbate, less those of the relaxed clean slab and the free adsorbate, so that a negative one means binding. It has no zero-point, thermal or spin–orbit term.", "method": "Plane-wave PAW DFT, with a dipole correction and Gaussian smearing of 0.01 eV, extrapolated to none. r²SCAN+rVV10 relaxed the slabs at a cutoff of 570 eV with the Γ point. rev-vdW-DF2, RPBE-D3, HSE06-D3 and ωB97M-V are self-consistent single points on those structures, at 510 eV (570 for ωB97M-V). D3 is the dftd3 library's, with zero damping for RPBE and Becke–Johnson damping for HSE06. The free adsorbate is in a box, at Γ. The DFT code's cutoffs are the middle of a smooth edge, and its single points have its search for lower electronic states. Its runs with the adsorbate are spin-polarised, with the total moment held.", "slab": "The slab was cut from the bulk crystal, with 4 Al–O₃–Al layers, of which the lowest is held. Its back is bare and relaxed. Its cell has 56 Al and 84 O, and one adsorbate on one side, which is 0.73 per nm².", "search": "The learned potential PET-MAD with D3 proposed poses from 80 starts and 48 further moves. DFT took a few steps in 4 trials, and went on to relax 3. The search was for the whole molecule, and didn't look for its reactions, whose products may lie much lower. Starts were put in contact, so a barrier may lie between the gas and a structure here.", "known_errors": "Against 25 measured energies of small molecules on bare MgO, TiO₂ and ZnO, r²SCAN+rVV10 passed our check. It missed them by 0.12 eV on average (20% of their mean), always binding too strongly, and changes between like cases by 0.08 eV (23%). The other methods' errors in the energies were 9% in rev-vdW-DF2, 17% in RPBE-D3, 24% in HSE06-D3 and 19% in ωB97M-V. None of those adsorbates was a radical or a reactive fragment, so this case counts as unchecked. In 76 adsorptions of molecules on silicon and, less often, its oxide and nitride, mostly weak ones, the mean differences from our values corrected to CCSD(T) were 8% (0.05 eV) for r²SCAN+rVV10, 10% for rev-vdW-DF2, 12% for ωB97M-V, 15% for RPBE-D3 and 17% for HSE06-D3. In 70 random cases, two searches that were at least as thorough as this one differed by over 0.05 eV in five (by up to 1.2 eV, or about 50%), and in a sixth only one of them found a minimum with the molecule whole. So a lower structure is missed in a few per cent or more. In 25 cases, 1.3 to 2 times the area moved the energy by 0.02 eV on average (1%), and 0.19 at most. In 27 cases on nine crystalline faces, a slab half as thick again moved it by 0.01 eV on average (1%) and 0.08 at most, but on rutile TiO₂(110) the thickness moved it by up to 0.3 eV (12%).", "adsorption_energy_eV": {"r²SCAN+rVV10": -0.67, "rev-vdW-DF2": -0.69, "RPBE-D3": -0.63, "HSE06-D3": -0.65, "ωB97M-V": -0.57}, "agreement": "The 5 functionals agree on the sign. They span 0.12 eV, or 18% of r²SCAN+rVV10's value.", "in_r²SCAN+rVV10": {"geometry": {"about": "A bond here is a distance within 0.4 Å of the sum of two covalent radii, or 0.3 Å with H.", "binding": "Its C is bonded to 1 Al of the surface.", "bonds_to_the_surface": {"adsorbate C (which had bonds to 3 H) to surface Al (which had bonds to 3 O)": {"ang": [2.27], "bond_index_ICOBI": [0.27]}}, "height_of_its_lowest_C_over_the_outermost_Al_and_O_ang": 2.59, "its_most_changed_bonds_free_and_adsorbed_ang": {"C–H": [[1.078, 1.083], [1.078, 1.083], [1.078, 1.083]]}, "angles_free_and_adsorbed_deg": {"at its bonded C": [[120.0, 120.0, 120.0], [119.1, 119.1, 119.1]]}, "largest_move_in_the_slab_but_for_H_ang": {"Al": 0.21}, "shortest_distance_to_its_periodic_images_ang": 10.77}, "parts_of_the_energy_eV": {"straining_the_slab": 0.12, "straining_the_adsorbate": 0.02, "joining_the_two_in_those_shapes": -0.81}, "rVV10's_term_within_the_whole_eV": -0.11, "bader_charges_e": {"net_on_the_adsorbate's_atoms": -0.03, "at_its_closest_bonds_before_and_after": {"adsorbate C (which had bonds to 3 H)": [-0.1, -0.3], "surface Al (which had bonds to 3 O)": [2.55, 2.54]}}, "dipole_of_the_free_adsorbate_debye": 0.0, "shift_of_the_vacuum_level_on_adsorption_eV": -0.35, "moments_muB": {"free_adsorbate": 1.0, "clean_slab": 0.0, "slab_with_the_adsorbate": 1.0, "of_which_on_the_adsorbate_by_hirshfeld": 0.76}, "vibrations": {"about": "Harmonic and unscaled. The slab is fixed but for atoms bonded to the adsorbate (unless 6.5 or more times as heavy as their partner), so some modes are partly the slab's. The zero-point change is with all of it fixed. The adsorbed list has only modes with over 12% of their kinetic energy on the adsorbate. Modes against the surface are rough, and those under 100 cm⁻¹ aren't listed.", "free_per_cm": [3295, 3294, 3111, 1401, 1401, 552], "adsorbed_per_cm": [3252, 3252, 3068, 1392, 1392, 847, 339, 322, 321, 225, 106], "change_of_zero_point_energy_on_adsorption_eV": 0.08}, "structure": {"about": "In Å, from the slab's nearest atom, with z along the outward normal.", "cell_ang": [[12.576, 0.0, 0.0], [-6.288, 10.891, 0.0], [0.0, 0.0, 24.0]], "adsorbate": ["C 0.00 0.00 2.27", "H -1.03 0.31 2.38", "H 0.78 0.75 2.37", "H 0.25 -1.04 2.38"], "nearest_atoms_of_the_slab": ["Al 0.00 0.00 0.00", "O -0.27 1.64 -0.37", "O 1.56 -0.58 -0.37", "O -1.29 -1.06 -0.37", "O 2.29 2.04 -0.34", "O -2.91 0.96 -0.34", "O 0.62 -3.00 -0.34", "Al 2.68 0.52 -1.22", "Al -1.79 2.06 -1.22", "Al -0.89 -2.58 -1.22"]}}, "orbital_levels_from_the_vacuum_eV": {"about": "A thin slab's edges differ from a thick crystal's, and may be those of either face. An empty level within 1.2 eV of the vacuum is left out.", "r²SCAN+rVV10": {"clean_slab_over_the_whole_zone": {"highest_filled": -6.63, "lowest_empty": -1.29}, "free_adsorbate": {"highest_filled": -5.86, "lowest_empty": -2.01}, "with_the_adsorbate_on_the_mesh": {"highest_filled": -6.29, "lowest_empty": -4.6, "shares_of_those_on_the_adsorbate": [0.0, 0.75]}}, "HSE06": {"clean_slab_over_the_whole_zone": {"highest_filled": -7.37}, "free_adsorbate": {"highest_filled": -6.41, "lowest_empty": -2.01}, "with_the_adsorbate_on_the_mesh": {"highest_filled": -6.98, "lowest_empty": -4.41, "shares_of_those_on_the_adsorbate": [0.0, 0.77]}}}, "runs_below": "They are those on the slab with its adsorbate, and any that ran out of memory. The references' had like inputs, and are left out with their warnings. The first steps were stopped after six on purpose, which the DFT code can call a failure.", "run_times": ["search for poses with the learned potential PET-MAD-S 1.6.0 and D3 (144 atoms): 817 s on 16 vCPUs (Intel Xeon).", "r²SCAN+rVV10 first steps from several poses in the DFT code (144 atoms): 301 s on 8 vCPUs (AMD EPYC).", "r²SCAN+rVV10 relaxation, 3 runs (144 atoms): 188 to 244 s each on 8 vCPUs (AMD EPYC).", "r²SCAN+rVV10 forces at displaced structures, for vibrations, in the DFT code (144 atoms): 2,545 s on 8 vCPUs (Intel Xeon).", "r²SCAN+rVV10 single point (144 atoms): 238 s on 8 vCPUs (AMD EPYC).", "rev-vdW-DF2 and RPBE single points (144 atoms): 124 s on 8 vCPUs (AMD EPYC).", "HSE06 single point (144 atoms): 723 s on 8 vCPUs (AMD EPYC).", "run in the DFT code that needed more memory: 410 s on 8 vCPUs (AMD EPYC).", "ωB97M-V single point (144 atoms): 804 s on 16 vCPUs (AMD EPYC)."]}